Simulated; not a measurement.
{"step": "Hf(NH2)(HF)F* → Hf(NH2)F* + HF*", "face": "HfN(100)", "about": "Part of a network of reactions for the thermal atomic layer deposition of HfN on itself. The slab was cut from the crystal at rev-vdW-DF2's lattice (a = 4.529 Å), and is 6.9 Å thick, with its lowest 50% of atoms held and Hf and N outermost. In rev-vdW-DF2 it had the lowest surface energy of 6 endings with the film's own formula, of 6 low-index faces that aren't polar, each in its smallest cell. In rev-vdW-DF2's tests of this slab with Cl, CO and an adatom, a finer k-mesh than the energies' moved an energy of adsorption by up to 0.02 eV (1.1%), a wider cell (where the site was the same) by 0.01 eV (0.6%), and more held layers by 0.07 eV (3.0%), where the percentages are of those energies' mean size. Its low work function can bring the program's warning of density in the vacuum, but 7.5 Å more vacuum moved the energies of NH₃, NH₂ and Br by at most 0.001 eV (0.1% of their binding). Vibrations are taken on a rigid slab, so by the reduced mass the stretch of a bond to one of its N, other than H's, can be a quarter or more too low.", "method": "Plane-wave PAW DFT in our DFT code. rev-vdW-DF2 made the structures and vibrations, from starts that learned potentials proposed, and r²SCAN+rVV10, optB88-vdW and RPBE are single points on those structures. optB88-vdW is close kin to rev-vdW-DF2, so their agreement shows little, and RPBE has no dispersion, so it binds large fragments too weakly. A star marks what is adsorbed. Each fragment is alone in its cell on a clean face, where a film that grows is crowded and rough. Energies are electronic, with no zero-point energy unless they say so. The slab is Hf40N40, with its lowest 40 atoms held, in a cell of 1.03 nm² by 25 Å, with a dipole correction. Its k-mesh is 2×2 shifted for structures and 3×3 for energies, which are extrapolated from a Gaussian smearing of 0.2 eV. Each energy had a search for lower electronic states. rev-vdW-DF2's also tested for a magnet, and the other methods have spin only where it found one. Wavenumbers are with the slab held still, so by the reduced mass the stretch of a bond to one of its atoms is too low, by up to about half where that atom is much the lighter. Reactants and products are each at their lowest found, and apart, from runs that aren't among those timed here. Atoms count as bonded within 1.22 times the sum of their covalent radii plus 0.1 Å, and hollows of different stacking aren't told apart.", "search": "The learned potential PET-MAD began 18 scans and 40 guesses with the bonds half made, and refined the lowest, which it also tried at 24 other places. Another learned potential climbed from 32 copies of the lowest tops. DFT tried 3 of the lowest paths, and a lower one may exist. Moves between sites and conformers are taken to be faster than the step. One calculator jumped between all these structures, which is the likely cause of any warning on its trajectory's energy.", "known_errors": ["Against 15 barriers of small molecules on Ru, Rh, Ir and NiAl, derived from measurements (three are those of functionals that match molecular beams, one of them RPBE), the mean absolute error was 0.41 eV (46% of the mean size) in rev-vdW-DF2, 0.50 (55%) in r²SCAN+rVV10, 0.35 (39%) in optB88-vdW and 0.16 (18%) in RPBE. On average rev-vdW-DF2 put the 7 from the gas 0.56 eV (77%) too low, the 5 splittings on the surface 0.29 eV (31%) too low and the 3 recombinations 0.28 eV (22%) too high. In rev-vdW-DF2, 29 differences between them of over 0.2 eV (0.87 on average) were 58% off, and 86% had the right sign. So rev-vdW-DF2 missed our pass mark (0.2 eV and 25%, with differences under 50% off and 85% right in sign). RPBE met it. Trends between faces are barely tested. No measured case had a halogen, a precursor or a large ligand, or was on Mo or a silicide.", "In all 26 whole reactions that were checked against tabulated enthalpies (of metal halides, carbonyls and RuO₄), all four methods put the way from the gaseous precursor to the film too far uphill, by a mean 1.6 to 1.9 eV a molecule (47% to 57% of the mean size). Their spread doesn't show this error, and how it's shared among the steps is unknown.", "A random 162 steps were searched again on PET-MAD alone, about three times as hard and from another seed. In rev-vdW-DF2 its top was over 0.1 eV lower (about 14% of a typical barrier) in 24, and that much higher in 11. Only 10 of the lower ones were converged saddles that lead to the products, and those were at most 0.5 eV lower.", "As a test of the program alone, VASP made r²SCAN+rVV10 single points on the same structures for 1099 steps of smaller fragments without spin. Its barriers differed from our DFT code's by a mean 0.004 eV (0.6% of their mean size), and by at most 0.03."], "outcome": "The top is a saddle that was converged on DFT's forces, with a negative curvature along its mode. DFT relaxations from its two sides gave the structures before and after it. Those could stop at 0.05 eV/Å, so either may be a shelf and no true minimum.", "top_above_the_reactants_eV": {"rev-vdW-DF2": 0.23, "r²SCAN+rVV10": 0.33, "optB88-vdW": 0.24, "RPBE": 0.1, "range": "0.23 eV, 102% of their mean size (0.10 eV without RPBE)"}, "rates": {"about": "By transition-state theory, at kT/h over the highest in free energy of the top and the two sides, with no tunnelling, diffusion or count of equivalent paths. Where two fragments meet, a constant is per site, and is to be multiplied by both coverages. The adsorbate's atoms vibrate harmonically on a rigid slab, with imaginary modes and those under 50 cm⁻¹ raised to that, which understates the entropy of what is loosely bound.", "°C": [200, 300, 400], "forward": {"rev-vdW-DF2_zero_point_change_to_the_top_eV": 0.0, "rev-vdW-DF2_prefactor_over_the_top_at_300_°C_per_s": "4.9e+12", "log10_rate_constant_per_s": {"rev-vdW-DF2": [10.2, 10.6, 11.0], "r²SCAN+rVV10": [9.2, 9.8, 10.3], "optB88-vdW": [10.2, 10.6, 11.0], "RPBE": [11.6, 11.8, 12.0], "range": [2.4, 2.0, 1.7], "range_without_RPBE": [1.0, 0.8, 0.7]}}}, "in_rev-vdW-DF2": {"apart": {"Hf(NH2)(HF)F*": "Hf to 4 Hf and 1 N; F to 1 Hf; N to 1 Hf", "Hf(NH2)F*": "Hf to 4 Hf and 1 N; F to 1 Hf; N to 1 Hf"}, "along_the_path": {"before": {"eV_against_the_top_on_the_structures_mesh": -0.23, "parting_Hf1–F2_Å": 2.39, "bonded": "Hf to 4 Hf and 1 N; F to 1 Hf; N to 1 Hf"}, "top": {"eV_against_the_top_on_the_structures_mesh": 0.0, "parting_Hf1–F2_Å": 3.51, "bonded": "Hf to 4 Hf and 1 N; F to 1 Hf; N to 1 Hf"}, "after": {"eV_against_the_top_on_the_structures_mesh": -0.49, "parting_Hf1–F2_Å": 4.45, "bonded": "Hf to 4 Hf and 1 N; F to 1 Hf (×2); N to 1 Hf"}}, "at_the_top": {"bonds_to_the_slab_Å": {"Hf1–N(s)": [2.05], "Hf1–Hf(s)": [3.11, 3.11, 3.12, 3.12], "F4–Hf(s)": [2.29], "N5–Hf(s)": [2.34]}, "own_bonds_Å": {"F2–H3": 0.95, "Hf1–F4": 2.11, "Hf1–N5": 2.15, "N5–H6": 1.03, "N5–H7": 1.03}, "bader_charge_e": -0.31, "bader_charges_e": {"Hf1": 1.21, "F2": -0.76, "H3": 0.71, "F4": -0.81, "N5": -1.35, "H6": 0.34, "H7": 0.34}, "work_function_eV": {"clean": 2.87, "with_it": 3.44}, "d_band_centre_of_the_bonded_atoms_when_clean_eV": 1.44, "largest_move_of_a_slab_atom_Å": 0.13, "wavenumbers_cm-1": "38i 17 69 89 105 129 159 166 291 305 392 431 487 570 594 636 698 1460 3317 3397 3554", "structure_Å": "Hf1 0.00 0.00 2.02; F2 2.49 0.03 4.50; H3 2.49 -0.40 3.65; F4 1.88 -0.94 2.20; N5 -1.91 0.95 2.31; H6 -1.92 1.89 2.73; H7 -2.66 0.41 2.74; Hf(s) 1.01 2.09 -0.06; Hf(s) 2.06 -1.04 -0.08; Hf(s) -2.11 1.05 -0.02; Hf(s) -1.08 -2.07 -0.05; N(s) -0.03 0.01 -0.03"}}, "notes": ["HF* has no energy, as it relaxed to F* + H*."], "doubts": ["Some of these results are doubtful; see the notes after them."], "notes_on_the_results": {"doubts": ["No minimum was found for HF on this face, so the barrier leaves out the products. With HF as a gas they lie 0.56 eV above the reactants in rev-vdW-DF2, and 0.33 eV above this top, so freeing it takes at least that much more."]}, "run_times": ["a search for a fragment's poses with the learned potential PET-MAD (87 atoms): 991 s on 16 vCPUs (Intel Xeon).", "a search for a step's saddles with the learned potential PET-MAD (87 atoms): 1,201 s on 16 vCPUs (Intel Xeon).", "rev-vdW-DF2 search for a saddle and its ends in our DFT code, with the learned potential PET-MAD choosing the steps, 2 runs (87 atoms): 538 to 1,091 s each on 16 vCPUs (AMD EPYC).", "rev-vdW-DF2 relaxation of a slab in our DFT code (80 atoms): 41 s on 16 vCPUs (AMD EPYC).", "rev-vdW-DF2 single point on a slab in our DFT code, with a search for lower electronic states, 3 runs (80 to 87 atoms): 50 to 641 s each on 16 vCPUs (AMD EPYC, Intel Xeon).", "r²SCAN+rVV10 single point on a slab in our DFT code, with a search for lower electronic states, 2 runs (80 to 87 atoms): 185 to 682 s each on 16 vCPUs (AMD EPYC, Intel Xeon).", "optB88-vdW single point on a slab in our DFT code, with a search for lower electronic states, 2 runs (80 to 87 atoms): 68 to 102 s each on 16 vCPUs (AMD EPYC).", "RPBE single point on a slab in our DFT code, with a search for lower electronic states, 2 runs (80 to 87 atoms): 60 to 89 s each on 16 vCPUs (AMD EPYC, Intel Xeon).", "searches for saddles and their ends with a learned potential, and not DFT (87 atoms): 30 s on one shared H100.", "rev-vdW-DF2 force constants of an adsorbate by finite differences in our DFT code, 2 runs (87 atoms): 363 to 540 s each on 16 vCPUs (AMD EPYC, Intel Xeon)."]}